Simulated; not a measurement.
{"formula": "Ti2Ag", "space_group": "Cmcm", "property": "Bader charges", "method": {"name": "r²SCAN, with Bader's analysis of the density", "program": "our DFT code", "known_error": "In our tests on over 100 crystals, our DFT code's and VASP's mean charges of an element differed by 0.01 e in the median, and by about 0.3 e at most, in perchlorates, where our DFT code's match a calculation with all the electrons."}, "notes": ["Sites are numbered by element in the order of the structure's list, and are given only where an element's atoms differ by 0.05 e or more.", "A Bader charge is not an oxidation state: in a salt it's usually smaller, and in an alloy it also counts how the atoms share the space.", "Our own script averages the atoms' charges, and gives any maximum of the density on a bond between two like atoms of a non-metal or metalloid to those atoms.", "Electrons between the atoms, as in an electride, count as an atom's unless the density has a maximum there.", "The remaining notes are on the crystal's structure and ground state.", "r²SCAN can give a metal moments that are too large, or that the real one lacks, and can choose the wrong order."], "caution": "The crystal's structure or ground state is in some doubt; see the notes after the results.", "structure": {"cell": {"a": 2.835, "b": 15.311, "c": 4.748}, "sites": [["Ti", "4c", 0, 0.1166, 0.25], ["Ti", "4c", 0, 0.7787, 0.25], ["Ag", "4c", 0, 0.4479, 0.25]], "relaxed_in": "r²SCAN", "starting_structure": "a calculated one from the Open Quantum Materials Database"}, "values": {"mean_charges_e": {"Ti": 0.46, "Ag": -0.93}, "charges_of_unlike_sites_e": {"Ti1": 0.51, "Ti2": 0.41}, "mean_basin_volumes_Å3": {"Ti": 15.1, "Ag": 21.3}}, "ground_state": {"method": "r²SCAN", "program": "our DFT code", "energy_above_hull_meV_per_atom": 63, "magnetic_order": "antiferromagnetic"}, "notes_on_the_results": {"notes": ["The remaining notes are on the crystal's structure and ground state.", "The crystal lies 63 meV per atom above another structure of this formula, one from the Materials Project in space group I4/mmm."]}, "run_times": {"this_property": ["Our DFT code, r²SCAN single point with Bader charges (12 atoms, 486 k-points, spin-polarised): 62 s on 16 vCPUs (Intel Xeon)."]}}